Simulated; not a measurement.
{"formula": "Ba3Mg2Zn4", "space_group": "C2/m", "property": "electric field gradients and quadrupole couplings", "method": {"name": "r²SCAN", "program": "dft", "known_error": "In our tests on 74 crystals, 83 quadrupole couplings of various elements lay typically 10% from the measured ones, and within 25% four times in five, though small ones can be far off."}, "notes": ["The gradients are for atoms at rest. Vzz is the tensor's principal value of largest size. A coupling is the size of eQVzz/h, for the isotope's tabulated quadrupole moment Q (Stone, IAEA, INDC(NDS)-0833, 2021). A site's number counts its element's sites in the structure's order."], "caution": "Some of these results are doubtful; see the notes after them.", "values": {"sites": {"Ba1": {"Vzz_1e21_V_per_m2": -13.4, "asymmetry": 0.24, "isotope": "137Ba", "quadrupole_coupling_size_MHz": 76.2, "highest_NQR_line_MHz": 38.5}, "Ba2": {"Vzz_1e21_V_per_m2": -0.75, "asymmetry": 0.68, "isotope": "137Ba", "quadrupole_coupling_size_MHz": 4.26, "highest_NQR_line_MHz": 2.29}, "Mg": {"Vzz_1e21_V_per_m2": 1.47, "asymmetry": 0.27, "isotope": "25Mg", "quadrupole_coupling_size_MHz": 7.05, "highest_NQR_line_MHz": 2.09}, "Zn1": {"Vzz_1e21_V_per_m2": 3.36, "asymmetry": 0.28, "Vzz_axis": "at 79° to its shortest bond (to Mg)", "isotope": "67Zn", "quadrupole_coupling_size_MHz": 9.91, "highest_NQR_line_MHz": 2.93}, "Zn2": {"Vzz_1e21_V_per_m2": 5.15, "asymmetry": 0.34, "Vzz_axis": "along a", "isotope": "67Zn", "quadrupole_coupling_size_MHz": 15.2, "highest_NQR_line_MHz": 4.46}}}, "structure": {"cell": {"a": 12.241, "b": 4.649, "c": 9.946, "beta": 100.25}, "sites": [["Ba", "2a", 0, 0, 0], ["Ba", "4i", 0.3884, 0, 0.6115], ["Mg", "4i", 0.3084, 0, 0.2109], ["Zn", "4i", 0.1128, 0, 0.673], ["Zn", "4i", 0.2611, 0, 0.9271]], "relaxed_in": "r²SCAN", "starting_structure": "a calculated one from the Alexandria database"}, "ground_state": {"method": "r²SCAN", "program": "dft", "energy_above_hull_meV_per_atom": 28, "magnetic_order": "none"}, "notes_on_the_results": {"notes": ["At Zn1, a coarser mesh of k-points changes the gradient by 5%.", "At Ba1, Ba2 and Mg, a coarser mesh of k-points may change the gradient by up to a quarter, or by 0.04 × 10²¹ V/m² where it is small."]}, "run_times": {"this_property": ["r²SCAN single point with electric field gradients, 2 runs (9 atoms): 21 s (768 k-points) and 32 s (1,512 k-points) on 16 vCPUs (AMD EPYC)."]}}